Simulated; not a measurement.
{"formula": "LiCa2IrO6", "space_group": "P2_1/c", "property": "band gap", "method": {"name": "HSE06, without phonons or spin–orbit coupling", "program": "dft", "known_error": "In our one test on a magnet of a 4d or 5d metal HSE06's gap was about 2 eV wider than the measured one, and in 44 magnetic insulators of 3d metals it missed by 0.7 eV on average."}, "notes": ["The least direct gap is taken within one spin.", "HSE06 with spin–orbit coupling isn't set up here for magnets.", "Spin–orbit coupling, which is left out, may change this gap.", "An atomic sphere holds only a third to three quarters of a 4d or 5d ion's spin.", "Coordinates of k are in the reciprocal axes of the conventional cell.", "The remaining notes are on the crystal's structure and ground state.", "Without a U, r²SCAN can turn an insulating oxide or halide with moments into a metal.", "The magnetic orders were compared without spin–orbit coupling, which is strong on Ir, and can change which is lowest.", "r²SCAN can give a metal moments that are too large, or that the real one lacks, and can choose the wrong order."], "caution": "Some of these results are doubtful; see the notes after them.", "structure": {"cell": {"a": 5.368, "b": 5.617, "c": 9.207, "beta": 124.97}, "sites": [["Li", "2a", 0, 0, 0], ["Ca", "4e", 0.2304, 0.0667, 0.7468], ["Ir", "2d", 0.5, 0, 0.5], ["O", "4e", 0.1639, 0.1872, 0.4532], ["O", "4e", 0.2696, 0.7183, 0.4496], ["O", "4e", 0.3525, 0.0264, 0.2589]], "relaxed_in": "r²SCAN", "starting_structure": "a calculated one from the Alexandria database"}, "values": {"band_gap_eV": 0.77, "gap_type": "indirect", "valence_top_at": "zone-boundary point k = (0.5, 0.5, 0)", "conduction_bottom_at": "zone-boundary point k = (0.5, 0, 0)", "least_direct_gap_eV": 0.92, "least_direct_gap_at": "zone-boundary point k = (0.5, 0, 0)", "band_gap_with_spin_orbit_eV": null, "sizes_of_the_largest_moments_within_atomic_spheres_μB": {"Ir": 0.79, "O": 0.22}}, "ground_state": {"method": "r²SCAN", "program": "dft", "energy_above_hull_meV_per_atom": 16, "band_gap_eV": 0.0, "band_gap_with_spin_orbit_eV": 0.0, "magnetic_order": "ferromagnetic", "kind_of_order_is_decided_in_this_method": false}, "notes_on_the_results": {"notes": ["Both edges belong to the majority spin.", "HSE06 can hold up moments and open a false gap in a compound of a 4d or 5d metal that is really a metal, as many ruthenates and molybdates are.", "The structure was relaxed as a metal's, since r²SCAN leaves it no gap.", "The remaining notes are on the crystal's structure and ground state.", "The magnetic order is undecided, since the lowest states are too close to rank with confidence."]}, "run_times": {"this_property": ["HSE06 single point with band energies, 3 runs (20 atoms, 64 k-points, spin-polarised): from 63 s (bands at 5 k-points) to 97 s (bands at 9 k-points) on 16 vCPUs, summing to 3.8 min.", "PBEsol+U single point, 6 runs (20 atoms, 12 k-points, spin-polarised): 4 to 6 s each on 4 vCPUs (AMD EPYC), summing to 30 s.", "PBEsol+U search for the lowest filling of the orbitals (20 atoms, 12 k-points, spin-polarised, light settings): 38 s on 4 vCPUs (AMD EPYC).", "Together these used 65 vCPU-minutes."]}}